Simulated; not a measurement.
{"series": "RuH2(PF3)2* → RuH2(PF3)* + PF3* on RuAl(100)", "what_changes": "the layer that covers the face", "about": "These values are gathered from the members' own records, and the series may have further members that aren't given here. A pair of members is compared in the methods that have both. The methods disagree on it if two put it in opposite orders, each by more than any stated margin, and it's otherwise too close to tell if one is within that margin. Signs are counted likewise. A percentage is null where the mean size is within the margin. Agreement between methods doesn't show that they're right.", "quantities": [{"quantity": "the top above the reactants, in eV", "methods_and_checks": ["Plane-wave PAW DFT. rev-vdW-DF2 made the structures and vibrations, from starts that learned potentials proposed, and r²SCAN+rVV10, optB88-vdW and RPBE are single points on those structures. optB88-vdW is close kin to rev-vdW-DF2, so their agreement shows little. RPBE has no dispersion, so it binds large fragments too weakly, to the slab and to each other. A star marks what is adsorbed. Energies are electronic, with no zero-point energy unless they say so. PET-MAD ran with D3 dispersion. A covered cell keeps its whole layer, and no barrier to getting through that is counted. Against 15 barriers of small molecules on Ru, Rh, Ir and NiAl, derived from measurements (three are those of functionals that match molecular beams, one of them RPBE), the mean absolute error was 0.41 eV (46% of the mean size) in rev-vdW-DF2, 0.50 (55%) in r²SCAN+rVV10, 0.35 (39%) in optB88-vdW and 0.16 (18%) in RPBE. On average rev-vdW-DF2 put the 7 from the gas 0.56 eV (77%) too low, the 5 splittings on the surface 0.29 eV (31%) too low and the 3 recombinations 0.28 eV (22%) too high. In rev-vdW-DF2, 29 differences between them of over 0.2 eV (0.87 on average) were 58% off, and 86% had the right sign. So rev-vdW-DF2 missed our pass mark (0.2 eV and 25%, with differences under 50% off and 85% right in sign). RPBE met it. Trends between faces are barely tested. No measured case had a halogen, a precursor or a large ligand, or was on Mo or a silicide. That check is of clean faces. Among spectators only two values were checked, water's binding among O on Ru and CO's barrier to burning among O on Rh (with 0.44 of a layer, against the measured 0.5), and the mean absolute error was 0.18 eV (20% of the mean size) in rev-vdW-DF2, 0.33 (37%) in r²SCAN+rVV10, 0.18 (21%) in optB88-vdW and 0.27 (30%) in RPBE. These are too few for a pass."], "members": [{"member": "none", "rev-vdW-DF2": 1.74, "r²SCAN+rVV10": 2.1, "optB88-vdW": 1.65, "RPBE": 1.51}, {"member": "Al*, 8 in the cell, or 7.4 a nm²", "note": "Its own record lists doubts.", "rev-vdW-DF2": 1.07, "r²SCAN+rVV10": 1.05, "optB88-vdW": 1.09, "RPBE": 0.97}], "agreement": {"margin": 0.05, "all methods but RPBE": {"on_each_member's_sign": {"agree": 2, "disagree": 0}, "on_each_pair's_order": {"agree": 1, "disagree": 0}}, "all methods": {"on_each_member's_sign": {"agree": 2, "disagree": 0}, "on_each_pair's_order": {"agree": 1, "disagree": 0}}, "r²SCAN+rVV10 against rev-vdW-DF2": {"on_each_member's_sign": {"agree": 2, "disagree": 0}, "on_each_pair's_order": {"agree": 1, "disagree": 0}, "mean_difference": 0.17, "mean_absolute_difference_as_percent_of_the_mean_size": 13.5, "mean_absolute_difference_in_changes_between_members_as_percent_of_their_mean_size": 56.7}, "optB88-vdW against rev-vdW-DF2": {"on_each_member's_sign": {"agree": 2, "disagree": 0}, "on_each_pair's_order": {"agree": 1, "disagree": 0}, "mean_difference": -0.035, "mean_absolute_difference_as_percent_of_the_mean_size": 3.9, "mean_absolute_difference_in_changes_between_members_as_percent_of_their_mean_size": 16.4}, "RPBE against rev-vdW-DF2": {"on_each_member's_sign": {"agree": 2, "disagree": 0}, "on_each_pair's_order": {"agree": 1, "disagree": 0}, "mean_difference": -0.165, "mean_absolute_difference_as_percent_of_the_mean_size": 11.7, "mean_absolute_difference_in_changes_between_members_as_percent_of_their_mean_size": 19.4}}}]}